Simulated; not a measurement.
{"formula": "TlTaS3", "space_group": "Pnma", "property": "electric field gradients and quadrupole couplings", "method": {"name": "r²SCAN", "program": "dft", "known_error": "In our tests on 74 crystals, 83 quadrupole couplings of various elements lay typically 10% from the measured ones, and within 25% four times in five, though small ones can be far off."}, "notes": ["The gradients are for atoms at rest. Vzz is the tensor's principal value of largest size. A coupling is the size of eQVzz/h, for the isotope's tabulated quadrupole moment Q (Stone, IAEA, INDC(NDS)-0833, 2021). A site's number counts its element's sites in the structure's order.", "Spin–orbit coupling is left out, which can move the gradients at and beside Tl and Ta. In our tests it moved some heavy elements' by next to nothing, and Bi's in Bi₂Se₃ by over half.", "We haven't compared a gradient at Tl with measurement, so the known error doesn't cover it."], "caution": "Some of these results are doubtful; see the notes after them.", "values": {"sites": {"Tl": {"Vzz_1e21_V_per_m2": -5.64, "asymmetry": 0.93}, "Ta": {"Vzz_1e21_V_per_m2": -4.46, "asymmetry": 0.11, "isotope": "181Ta", "quadrupole_coupling_size_MHz": 342, "highest_NQR_line_MHz": 73.2}, "S1": {"Vzz_1e21_V_per_m2": -5.25, "asymmetry": 0.66, "Vzz_axis": "towards a neighbouring Ta", "isotope": "33S", "quadrupole_coupling_size_MHz": 8.82, "highest_NQR_line_MHz": 4.71}, "S2": {"Vzz_1e21_V_per_m2": -3.23, "asymmetry": 0.23, "Vzz_axis": "at 72° to its shortest bond (to Ta)", "isotope": "33S", "quadrupole_coupling_size_MHz": 5.43, "highest_NQR_line_MHz": 2.74}, "S3": {"Vzz_1e21_V_per_m2": 1.95, "asymmetry": 0.76, "Vzz_axis": "along b", "isotope": "33S", "quadrupole_coupling_size_MHz": 3.27, "highest_NQR_line_MHz": 1.78}}}, "structure": {"cell": {"a": 9.34, "b": 3.519, "c": 14.456}, "sites": [["Tl", "4c", 0.0253, 0.25, 0.1726], ["Ta", "4c", 0.3389, 0.25, 0.9305], ["S", "4c", 0.2461, 0.25, 0.7875], ["S", "4c", 0.3082, 0.25, 0.5], ["S", "4c", 0.479, 0.25, 0.0982]], "relaxed_in": "r²SCAN", "starting_structure": "a measured one from the Crystallography Open Database"}, "ground_state": {"method": "r²SCAN", "program": "dft", "energy_above_hull_meV_per_atom": 0, "magnetic_order": "none"}, "notes_on_the_results": {"notes": ["By Löwdin's projections, S1's p orbital along the axis of Vzz holds 1.53 electrons, and the two across it 1.47 each on average; S2's p orbital along the axis of Vzz holds 1.59 electrons, and the two across it 1.50 each on average; S3's p orbital along the axis of Vzz holds 1.49 electrons, and the two across it 1.56 each on average. These counts move charge from anions to cations, so they compare only between sites with like neighbours, and to about 0.03 electron. In our tests an imbalance of under 0.2 electron followed the gradient poorly.", "Where the asymmetry is near 1, Vzz's sign and axis say little.", "The remaining notes are on the crystal's structure and ground state.", "Without spin–orbit coupling, a narrow gap in r²SCAN of a compound of Sb, Te, Hg or Tl can be too wide as well as too narrow."]}, "run_times": {"this_property": ["r²SCAN single point with electric field gradients (20 atoms, 84 k-points): 25 s on 4 vCPUs (AMD EPYC).", "r²SCAN single point (20 atoms, 84 k-points): 37 s on 4 vCPUs (AMD EPYC).", "Together these used 4.1 vCPU-minutes."]}}